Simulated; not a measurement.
{"formula": "KIr4O8", "space_group": "I4/m", "property": "electric field gradients and quadrupole couplings", "method": {"name": "r²SCAN", "program": "dft", "known_error": "These runs use the DFT code's usual PAW data, as the ground state did."}, "notes": ["The gradients are for atoms at rest. Vzz is the tensor's principal value of largest size. A coupling is the size of eQVzz/h, for the isotope's tabulated quadrupole moment Q (Stone, IAEA, INDC(NDS)-0833, 2021). A site's number counts its element's sites in the structure's order.", "Spin–orbit coupling is left out, which can move the gradients at and beside Ir. In our tests it moved some heavy elements' by next to nothing, and Bi's in Bi₂Se₃ by over half.", "The gradients are those of the magnetic state, whose order, uneven filling of the orbitals or slight distortion can give a site a gradient or an asymmetry that the structure's symmetry forbids. Where it makes a site's atoms differ, the largest is given. An NQR line leaves out the hyperfine field of that order, which would split it.", "The gradient at Ir depends on how its open d shell is filled, which spin–orbit coupling, left out here, can change. In our tests on four salts of Fe with nearly degenerate d orbitals, the splittings were mostly 1.6 to 3 times too large.", "The remaining notes are on the crystal's structure and ground state.", "Without a U, r²SCAN can turn an insulating oxide or halide with moments into a metal.", "The magnetic orders were compared without spin–orbit coupling, which is strong on Ir, and can change which is lowest.", "r²SCAN can give a metal moments that are too large, or that the real one lacks, and can choose the wrong order."], "caution": "Some of these results are doubtful; see the notes after them.", "values": {"sites": {"K": {"Vzz_1e21_V_per_m2": 1.96, "asymmetry": 0.0, "isotope": "39K", "quadrupole_coupling_size_MHz": 2.85, "highest_NQR_line_MHz": 1.43}, "Ir": {"Vzz_1e21_V_per_m2": 11.1, "asymmetry": 0.92, "Vzz_axis": "at right angles to c", "isotope": "191Ir", "quadrupole_coupling_size_MHz": 220, "highest_NQR_line_MHz": 124}, "O1": {"Vzz_1e21_V_per_m2": -8.36, "asymmetry": 0.16, "isotope": "17O", "quadrupole_coupling_size_MHz": 5.18, "highest_NQR_line_MHz": 1.54}, "O2": {"Vzz_1e21_V_per_m2": -5.04, "asymmetry": 0.22, "isotope": "17O", "quadrupole_coupling_size_MHz": 3.12, "highest_NQR_line_MHz": 0.927}}}, "structure": {"cell": {"a": 9.981, "c": 3.183}, "sites": [["K", "2a", 0, 0, 0], ["Ir", "8h", 0.1473, 0.3321, 0], ["O", "8h", 0.0481, 0.657, 0], ["O", "8h", 0.299, 0.6508, 0]], "relaxed_in": "r²SCAN", "starting_structure": "a measured one from the Crystallography Open Database"}, "ground_state": {"method": "r²SCAN", "program": "dft", "energy_above_hull_meV_per_atom": 15, "magnetic_order": "ferromagnetic", "kind_of_order_is_decided_in_this_method": false}, "notes_on_the_results": {"notes": ["By Löwdin's projections in the DFT code, Ir's d orbitals hold 7.12 electrons, and dxy + dx²−y² − (dxz + dyz)/2 − dz² is −0.16, with z along the axis of Vzz. These counts move charge from anions to cations, so they compare only between sites with like neighbours, and to about 0.03 electron. A positive imbalance makes Vzz more positive, but uneven p orbitals, which aren't counted, often outweigh it.", "The gradient at Ir is less sure than the known error says.", "At K, O1 and O2, a coarser mesh of k-points may change the gradient by up to a quarter, or by 0.04 × 10²¹ V/m² where it is small.", "Where the asymmetry is near 1, Vzz's sign and axis say little.", "The remaining notes are on the crystal's structure and ground state.", "The magnetic order is undecided, since the lowest states are too close to rank with confidence."]}, "run_times": {"this_property": ["r²SCAN single point with electric field gradients (13 atoms, 1,280 k-points, spin-polarised): 32 s on 16 vCPUs (Intel Xeon).", "r²SCAN single point with electric field gradients on a coarser k-mesh as a check (13 atoms, 625 k-points, spin-polarised): 2.3 min on 4 vCPUs (Intel Xeon).", "r²SCAN single point (13 atoms, 648 k-points, spin-polarised): 27 s on 16 vCPUs (AMD EPYC).", "Together these used 25 vCPU-minutes."]}}